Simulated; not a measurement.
{"formula": "Ag2ZnSnTeS3", "space_group": "Cm", "property": "Seebeck coefficient against doping and temperature", "of": {"carriers": "electrons"}, "method": {"name": "Boltzmann equation at a constant relaxation time, on HSE06's bands with spin–orbit coupling, as our own script fitted them to its levels and r²SCAN's", "program": "The DFT code and BoltzTraP2 26.3.1", "known_error": "In our tests on 16 doped crystals with gaps under 1 eV in r²SCAN, it missed 66 measured coefficients by 20 μV/K in the median, and nine in ten by under 70."}, "notes": ["BoltzTraP2 interpolated the bands from 538 k-points that symmetry leaves distinct, and misses further points near the edges by about 1 meV.", "Each mass is that of one parabolic band with as many electrons and the same conductivity or Seebeck coefficient. Those are of the electrons alone, and count the undoped crystal's own among them.", "The values without an axis are for grains of all orientations side by side. In so low a symmetry the axes are the conductivity's principal ones, which are found anew at each doping and temperature.", "While one sign of carrier conducts, the coefficient depends on how the relaxation time changes with energy, and not on its length. The second set of values has scattering in proportion to the density of states, which in doped crystals missed measurements by more, nearly always falling short, and sometimes had the wrong sign.", "Doping only moves the Fermi level in the static crystal's bands, which is crude at 10²¹ per cm³. Phonon drag and polarons are left out, and whether the crystal can be so doped or so heated isn't calculated.", "The remaining notes are on the crystal's structure and ground state.", "r²SCAN+rVV10 puts Cu's and Ag's filled d levels too high, so such a compound's gap is typically 0.6 to 1.1 eV too narrow, and can close."], "caution": "Some of these results are doubtful; see the notes after them.", "structure": {"cell": {"a": 8.11, "b": 7.781, "c": 7.404, "beta": 123.28}, "sites": [["Ag", "4b", 0, 0.2048, 0], ["Zn", "2a", 0.4929, 0, 0.458], ["Sn", "2a", 0.9841, 0, 0.4739], ["Te", "2a", 0.3864, 0, 0.7382], ["S", "2a", 0.8362, 0, 0.6823], ["S", "4b", 0.372, 0.2468, 0.2395]], "relaxed_in": "r²SCAN+rVV10", "starting_structure": "a calculated one from the Open Quantum Materials Database"}, "values": {"net_doping_per_cm3": [1e+18, 1e+19, 1e+20, 1e+21], "seebeck_coefficient_microvolt_per_K": {"300 K": [-266, -101, -30, null], "600 K": [-357, -174, -68, null], "900 K": [-400, -232, -108, null]}, "seebeck_coefficient_with_scattering_by_density_of_states_microvolt_per_K": {"300 K": [-216, -62, 3, null], "600 K": [-298, -118, 1, null], "900 K": [-345, -160, -14, null]}, "seebeck_coefficient_by_axis_microvolt_per_K": {"best conducting": {"300 K": [-267, -102, -30, null], "600 K": [-358, -174, -68, null], "900 K": [-417, -234, -112, null]}, "second": {"300 K": [-267, -101, -31, null], "600 K": [-356, -173, -70, null], "900 K": [-373, -232, -112, null]}, "third": {"300 K": [-263, -101, -30, null], "600 K": [-356, -173, -65, null], "900 K": [-409, -230, -99, null]}}, "conductivity_over_relaxation_time_1e18_per_ohm_m_s": {"300 K": [0.16, 1.5, 10, null], "600 K": [0.14, 1.4, 9.7, null], "900 K": [0.14, 1.2, 9.1, null]}, "conductivity_over_relaxation_time_by_axis_1e18_per_ohm_m_s": {"best conducting": {"300 K": [0.18, 1.7, 12, null], "600 K": [0.16, 1.6, 11, null], "900 K": [0.16, 1.4, 11, null]}, "second": {"300 K": [0.15, 1.4, 9.4, null], "600 K": [0.14, 1.3, 9.1, null], "900 K": [0.13, 1.2, 8.6, null]}, "third": {"300 K": [0.14, 1.3, 9.1, null], "600 K": [0.13, 1.2, 8.7, null], "900 K": [0.12, 1.1, 8.0, null]}}, "undoped_seebeck_coefficient_microvolt_per_K": {"600 K": -437, "900 K": -288}, "undoped_seebeck_coefficient_with_scattering_by_density_of_states_microvolt_per_K": {"600 K": -719, "900 K": -467}, "undoped_seebeck_coefficient_by_axis_microvolt_per_K": {"best conducting": {"600 K": -51, "900 K": 0}, "second": {"600 K": -770, "900 K": -533}, "third": {"600 K": -649, "900 K": -457}}, "undoped_conductivity_over_relaxation_time_1e18_per_ohm_m_s": {"600 K": 0.0012, "900 K": 0.037}, "undoped_conductivity_over_relaxation_time_by_axis_1e18_per_ohm_m_s": {"best conducting": {"600 K": 0.0015, "900 K": 0.047}, "second": {"600 K": 0.0011, "900 K": 0.035}, "third": {"600 K": 0.00096, "900 K": 0.029}}, "undoped_carriers_of_each_sign_per_cm3": {"600 K": 6800000000000000.0, "900 K": 2.4e+17}, "fermi_level_above_the_conduction_band_bottom_eV": {"300 K": [-0.01, 0.09, 0.36, null], "600 K": [-0.08, 0.06, 0.34, null], "900 K": [-0.18, 0.01, 0.31, null]}, "conductivity_mass_in_electron_masses": {"300 K": [0.18, 0.19, 0.28, null], "600 K": [0.2, 0.21, 0.29, null], "900 K": [0.22, 0.23, 0.31, null]}, "seebeck_mass_in_electron_masses": {"300 K": [0.17, 0.17, 0.22, null], "600 K": [0.17, 0.18, 0.25, null], "900 K": [0.19, 0.2, 0.28, null]}, "highest_power_factor_over_relaxation_time_1e10_W_per_m_K2_s": {"300 K": 1.9, "600 K": 7.8, "900 K": 17}, "doping_at_that_power_factor_per_cm3": {"300 K": 2e+20, "600 K": 3e+20, "900 K": 3e+20}, "seebeck_coefficient_at_that_power_factor_microvolt_per_K": {"300 K": -33, "600 K": -64, "900 K": -91}, "with_a_coefficient_of_at_least_100_microvolt_per_K": {"highest_power_factor_over_relaxation_time_1e10_W_per_m_K2_s": {"300 K": 1.6, "600 K": 4.3, "900 K": 12}, "doping_at_that_power_factor_per_cm3": {"300 K": 6e+18, "600 K": 2e+19, "900 K": 2e+20}, "seebeck_coefficient_at_that_power_factor_microvolt_per_K": {"300 K": -131, "600 K": -136, "900 K": -100}}, "gap_of_these_bands_eV": 0.89}, "ground_state": {"method": "r²SCAN+rVV10", "program": "dft", "energy_above_hull_meV_per_atom": 80, "magnetic_order": "none"}, "notes_on_the_results": {"notes": ["The bands are r²SCAN's, corrected by a fit to HSE06's own levels at 40 k-points. Near the edges the fit misses a point that is left out of it by about 2 meV, on average.", "The bands have a gap of 0.89 eV, against a gap of 0.36 eV in r²SCAN with spin–orbit coupling. HSE06 was made self-consistent on a thin k-mesh, which can widen a narrow gap by about 0.05 eV.", "Within 0.3 eV of their bottom, the conduction bands have minima at Γ (one valley).", "The undoped crystal's own electrons and holes change the coefficient by 10 μV/K or more up to 10¹⁸ per cm³ at 900 K, and the second set's often at heavier doping and lower temperature too. Those values hang on the gap, and on giving electrons and holes the same relaxation time.", "The undoped values hang on the gap, and the coefficient above all on the assumption that electrons and holes have the same relaxation time. At 600 K they hold only for a perfect crystal, since a real one's defects can outnumber so few carriers. At 600 K the coefficient can be tens of μV/K off, since the sums count no state over 18 kT from the Fermi level. At 300 K the gap is too wide for the sums to give them.", "A null Seebeck coefficient at one doping is where the Fermi level would lie over 0.5 eV beyond the gap, which wasn't calculated.", "The highest power factor is sought among the dopings of 10¹⁷ to 10²¹ per cm³ that give the coefficient the carriers' own sign, and leave the Fermi level within 0.5 eV of the gap. At 300, 600 and 900 K it is still rising at one of those limits. At 300, 600 and 900 K its coefficient is under 100 μV/K in size, so the carriers' own conduction of heat would leave a poor thermoelectric."]}, "run_times": {"this_property": ["r²SCAN single point, 2 runs (8 atoms): 9 s (45 k-points) and 18 s (180 k-points) on 4 vCPUs (AMD EPYC).", "r²SCAN single point with band energies (8 atoms, 128 k-points, bands at 172 k-points): 12 s on 16 vCPUs (AMD EPYC).", "r²SCAN single point with band energies (8 atoms, 128 k-points, bands at 15 k-points): 18 s on 4 vCPUs (AMD EPYC).", "r²SCAN+SOC single point with band energies, 9 runs (8 atoms, 100 k-points): from 14 s (bands at 21 k-points) to 39 s (bands at 129 k-points) on 16 vCPUs (AMD EPYC), summing to 4.0 min.", "Gaussian-process model of a hybrid's correction to the bands, 3 runs: 2 s each on 4 vCPUs (AMD EPYC), summing to 6 s.", "HSE06+SOC single point with band energies, 2 runs (8 atoms, 3×3×3 k-mesh, light settings): 89 s (bands at 12 k-points) and 2.0 min (bands at 18 k-points) on 16 vCPUs (AMD EPYC).", "BoltzTraP2, band interpolation and Boltzmann transport (8 atoms, 8 bands, 538 irreducible k-points): 25 s on 4 vCPUs (AMD EPYC).", "BoltzTraP2, band interpolation and search for valleys (8 atoms, 8 bands, 538 irreducible k-points): 20 s on 4 vCPUs (AMD EPYC).", "Together these used 2.2 vCPU-hours."]}}